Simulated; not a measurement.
{"what": "The passage of one Cd atom through monolayer 1H-MoSe₂ with a vacancy of one Mo and three of its Se neighbours (cut from the upper face).", "series": ["Metals through monolayer 1H-MoSe₂ with a vacancy of one Mo and three of its Se neighbours (cut from the upper face) (the metal changes)", "Cd through openings in monolayer 1H-MoSe₂ (the opening changes)"], "method": "Plane-wave PAW DFT in our DFT code, with a smooth cutoff about 450 eV, Gaussian smearing of 0.01 eV, a dipole correction and a search for lower electronic states at each minimum and top. Structures, and every value that names no other method, are from r²SCAN+rVV10 on Γ alone, at its own lattice constant. The values of HSE06+rVV10, rev-vdW-DF2, RPBE are single points at those structures, and not their own minima or saddles. HSE06's rVV10 has our DFT code's own fitted damping. RPBE has no dispersion. Each value under energies includes the change that r²SCAN+rVV10 gave on a Γ-centred 3×3 k-mesh. The periodic cell is neutral, with one guest, and the sheet free-standing, with no substrate, metal film or field. Energies are static, with no zero-point or thermal terms, and with collinear spin and no spin–orbit coupling.", "search": "The learned potential PET-MAD-S 1.6 proposed the structures: it dropped the atom on up to ten spots of each face (or of one, where they're alike) and put it at 16 random places in the sheet, all within 2.5 Å of the defect's middle, and relaxed 10 ways through, of which 1 had its minima relaxed in DFT. The minima and tops given here were then relaxed in r²SCAN+rVV10, with every atom free and the cell fixed, the tops by a climbing elastic band. The atom was also dropped into the widest channel in r²SCAN+rVV10 itself. The path is the lowest over all those hops, which may be joined through copies by symmetry. Hops that looked far lower than the highest weren't climbed. No path was tried on which the atom stays behind in place of one of the sheet's, so a lower route may exist.", "lab_check": "The barriers are unchecked, as we found no measured one for a metal's passage through a known opening. Against related measurements, mostly on supported sheets or bulk crystals, r²SCAN+rVV10 missed two of our marks. Taking a top under the free atom's energy plus 0.3 eV as passable, it gave 4 of 5 reported outcomes (3 of them inferred with DFT's help), but not the only one that was blocked, Au at bilayer silica. For K on graphene it gave a binding 46% (0.46 eV) stronger, and a height just over 7% lower, than those on graphite, against marks of 25% and 7%. It met our marks on 6 bond lengths in graphene's holes (1.2% off on average; 4 are EXAFS fits of N-doped carbon powders) and on adatoms' sites and magnetism (5 of 6 right, but not Co's site).", "known_errors": "The search can miss a lower path or minimum. A second one, with other random starts and twice the effort, moved 5 of 58 random cases' barriers by over 0.1 eV: one down by 0.4 eV (53%), and four up by 8 to 14%. Another learned potential led DFT to a barrier over 0.1 eV lower in 2 of 27 (by 4 to 5%), and to such a deeper minimum in 1 of 28 (by 7% of its binding). Cells about twice as large moved 10 barriers by 0.05 eV on average (1.5% of their mean, but 45% of the smallest), and their binding energies by up to 7%, though the cases that depend most on the k-mesh weren't among them. In 4 cases VASP, on the same structures, differed by up to 0.02 eV in the barrier (at most 8%) and up to 0.13 eV in the binding energy (29% of that one).", "definitions": "A minimum counts if the guest has pulled none of the sheet's atoms from its place and lies within 3.3 Å of the defect's axis, or else only where no other was found. A landing is the lowest such one that an atom dropped from that side relaxed into, which can lie within the sheet, or at which the proposed paths stopped at over 2.2 Å from the middle on that side, if the way from there has the same top. A barrier is the path's top over that landing, so it leaves out the energy to get away again afterwards. The binding energy is the free atom's and the empty sheet's, less that of the deepest minimum that counts, which needn't lie on the path. A height is over the sheet's middle plane, as that lies about the atom. The solid metal is hcp Cd.", "empty_sheet": {"cell": "Mo26Se51", "unstrained_lattice_constant_A": 3.304, "faces_are_alike": false, "widest_straight_channel_radius_to_the_nuclei_A": 1.8, "cell_moment_muB": {"r²SCAN+rVV10": 0.0, "HSE06+rVV10": 0.0, "rev-vdW-DF2": 0.0, "RPBE": 0.0}, "highest_filled_and_lowest_empty_level_from_the_upper_vacuum_eV": {"r²SCAN+rVV10": [-5.38, -4.5], "HSE06+rVV10": [-5.7, -4.41]}, "about": "This is the lowest form that was found from starts near the plain cut. One whose atoms have hopped to other sites could be lower.", "largest_move_as_the_opening_relaxed_A": 2.61, "rebuilt": "Its lowest form that was found, which is used here, has moved one Se from a height of -1.7 to 0.9 Å."}, "free_atom_moment_muB": {"r²SCAN+rVV10": 0.0, "HSE06+rVV10": 0.0, "rev-vdW-DF2": 0.0, "RPBE": 0.0}, "outcome": "A negative barrier means that those single points put the top's structure under the landing's, so that they show no barrier at that structure. In r²SCAN+rVV10 the opening holds the atom 1.1 eV more tightly than the perfect sheet does, so getting away costs more than passing.", "energies": {"barrier_from_above_eV": {"r²SCAN+rVV10": 0.28, "HSE06+rVV10": 0.24, "rev-vdW-DF2": 0.37, "RPBE": 0.35}, "barrier_from_below_eV": {"r²SCAN+rVV10": 0.17, "HSE06+rVV10": -0.03, "rev-vdW-DF2": 0.24, "RPBE": 0.21}, "binding_energy_eV": {"r²SCAN+rVV10": 1.31, "HSE06+rVV10": 1.48, "rev-vdW-DF2": 0.88, "RPBE": 0.27}, "top_over_the_free_atom_eV": {"r²SCAN+rVV10": -1.03, "HSE06+rVV10": -1.23, "rev-vdW-DF2": -0.51, "RPBE": 0.07}, "deepest_minimum_over_the_solid_metal_eV": {"r²SCAN+rVV10": 0.02}, "top_over_the_solid_metal_eV": {"r²SCAN+rVV10": 0.3}, "deepest_minimum_over_an_adatom_on_the_perfect_sheet_eV": {"r²SCAN+rVV10": -1.06, "HSE06+rVV10": -1.22, "rev-vdW-DF2": -0.71, "RPBE": -0.43}, "top_over_an_adatom_on_the_perfect_sheet_eV": {"r²SCAN+rVV10": -0.78, "HSE06+rVV10": -0.97, "rev-vdW-DF2": -0.34, "RPBE": -0.08}}, "agreement": {"barrier_from_above": "The 4 functionals span 0.13 eV (46% of r²SCAN+rVV10's value), and agree on the sign.", "binding_energy": "The 4 functionals span 1.21 eV (92% of r²SCAN+rVV10's value), and agree on the sign.", "top_over_the_free_atom": "The 4 functionals span 1.30 eV (126% of r²SCAN+rVV10's value), and differ in sign."}, "rates": {"about": "log₁₀ of the passages a second of an atom at the upper landing, by Arrhenius's law with an assumed, and not calculated, attempt frequency of 10¹³ per second. It leaves out getting away on the far side, and the atom's leaving by easier ways.", "at_100_C": {"r²SCAN+rVV10": 9.2, "HSE06+rVV10": 9.8, "rev-vdW-DF2": 8.0, "RPBE": 8.3, "spread_in_decades": 1.8}, "at_400_C": {"r²SCAN+rVV10": 10.9, "HSE06+rVV10": 11.2, "rev-vdW-DF2": 10.2, "RPBE": 10.4, "spread_in_decades": 1.0}}, "landing_from_above": {"height_A": 0.82, "nearest_neighbours_A": {"Se": [2.58], "Mo": [2.9, 2.9]}, "guest_hirshfeld_moment_muB": 0.0, "guest_bader_charge_e": 0.42, "largest_move_of_a_sheet_atom_A": 0.78, "cell_moment_muB": {"r²SCAN+rVV10": 0.0, "HSE06+rVV10": 0.0, "rev-vdW-DF2": 0.0, "RPBE": 0.0}, "highest_filled_and_lowest_empty_level_from_the_upper_vacuum_eV": {"r²SCAN+rVV10": [-5.4, -4.71], "HSE06+rVV10": [-5.65, -4.59]}}, "landing_from_below": {"height_A": -1.89, "nearest_neighbours_A": {"Se": [2.67, 2.67], "Mo": [2.83, 2.83]}, "guest_hirshfeld_moment_muB": 0.0, "guest_bader_charge_e": 0.44, "largest_move_of_a_sheet_atom_A": 0.51, "cell_moment_muB": {"r²SCAN+rVV10": 0.0, "HSE06+rVV10": 0.0, "rev-vdW-DF2": 0.0, "RPBE": 0.0}, "highest_filled_and_lowest_empty_level_from_the_upper_vacuum_eV": {"r²SCAN+rVV10": [-5.27, -4.79], "HSE06+rVV10": [-5.52, -4.7]}}, "top_of_the_path": {"height_A": -0.46, "nearest_neighbours_A": {"Se": [2.53, 2.58, 2.58], "Mo": [3.04, 3.04]}, "guest_hirshfeld_moment_muB": 0.0, "guest_bader_charge_e": 0.49, "largest_move_of_a_sheet_atom_A": 0.92, "cell_moment_muB": {"r²SCAN+rVV10": 0.0, "HSE06+rVV10": 0.0, "rev-vdW-DF2": 0.0, "RPBE": 0.0}, "highest_filled_and_lowest_empty_level_from_the_upper_vacuum_eV": {"r²SCAN+rVV10": [-5.38, -4.86], "HSE06+rVV10": [-5.6, -4.75]}, "energy_of_bending_the_sheet_alone_eV": 1.26}, "path": {"about": "From above to below, in r²SCAN+rVV10, without the finer mesh. Energies count from the landing from above, and the images' include the smearing's entropy.", "steps": [{"minimum_eV": 0.0, "height_A": 0.82, "nearest_neighbours_A": {"Se": [2.58], "Mo": [2.9, 2.9]}}, {"hop": "climbed", "top_eV": 0.29, "images_height_A": [0.82, 0.21, -0.46, -0.97, -1.47, -1.87], "images_eV": [0.0, 0.11, 0.29, 0.26, 0.17, 0.11], "images_cell_moment_muB": [0.0, 0.0, 0.0, 0.0, 0.0, 0.0]}, {"minimum_eV": 0.11, "height_A": -1.89, "nearest_neighbours_A": {"Se": [2.67, 2.67], "Mo": [2.83, 2.83]}}], "crosses_this_far_from_the_axis_A": 0.4}, "structures": {"about": "Cartesian positions in Å, from r²SCAN+rVV10, of the guest and of 24 of the sheet's atoms about its way.", "cell": [[14.866, 8.583, 0.0], [-14.866, 8.583, 0.0], [0.0, 0.0, 17.0]], "empty": ["Mo 3.38 0.04 -0.09", "Se 4.93 -0.96 1.61", "Se -3.30 1.85 1.64", "Se -3.29 1.95 -1.73", "Se 1.49 -0.78 -1.33", "Mo -1.69 2.83 -0.02", "Se 0.00 1.38 0.90", "Se -1.67 4.69 1.64", "Se -1.63 4.73 -1.67", "Mo 1.69 2.83 -0.02", "Se 3.30 1.85 1.64", "Se 3.29 1.95 -1.73", "Se 1.67 4.68 1.64", "Se 1.63 4.73 -1.67", "Mo -1.67 -2.89 -0.21", "Se 0.00 -3.60 1.54", "Se 0.00 -3.84 -1.81", "Mo 1.67 -2.88 -0.21", "Se 3.24 -3.75 1.56", "Se -3.24 -3.75 1.56", "Se -4.93 -0.96 1.61", "Se -4.98 -0.91 -1.74", "Mo -3.38 0.04 -0.09", "Se -1.49 -0.77 -1.32"], "landing_from_above": ["Cd -0.01 -0.70 0.86", "Mo 3.32 -0.05 -0.12", "Se 4.90 -0.98 1.60", "Se -3.28 1.80 1.61", "Se -3.21 1.95 -1.69", "Se 1.54 -0.80 -1.59", "Mo -1.64 2.90 0.04", "Se 0.00 1.79 1.56", "Se -1.68 4.76 1.67", "Se -1.61 4.73 -1.68", "Mo 1.64 2.90 0.04", "Se 3.28 1.80 1.61", "Se 3.21 1.95 -1.68", "Se 1.68 4.76 1.67", "Se 1.61 4.73 -1.68", "Mo -1.64 -2.86 -0.14", "Se 0.00 -3.73 1.58", "Se 0.00 -3.83 -1.78", "Mo 1.64 -2.86 -0.14", "Se 3.25 -3.75 1.58", "Se -3.25 -3.75 1.57", "Se -4.90 -0.98 1.60", "Se -4.97 -0.93 -1.74", "Mo -3.32 -0.05 -0.13", "Se -1.54 -0.80 -1.59"], "landing_from_below": ["Cd 0.00 1.21 -1.64", "Mo 3.34 0.00 -0.16", "Se 4.88 -0.96 1.58", "Se -3.27 1.80 1.61", "Se -3.26 1.97 -1.73", "Se 1.65 -0.89 -1.68", "Mo -1.64 2.85 -0.02", "Se 0.00 1.56 1.37", "Se -1.66 4.69 1.66", "Se -1.62 4.76 -1.66", "Mo 1.64 2.85 -0.02", "Se 3.27 1.80 1.61", "Se 3.26 1.97 -1.73", "Se 1.66 4.69 1.66", "Se 1.62 4.76 -1.66", "Mo -1.64 -2.87 -0.22", "Se 0.00 -3.59 1.52", "Se 0.00 -3.88 -1.83", "Mo 1.64 -2.87 -0.22", "Se 3.22 -3.72 1.54", "Se -3.22 -3.72 1.54", "Se -4.88 -0.96 1.58", "Se -5.01 -0.92 -1.75", "Mo -3.34 0.00 -0.16", "Se -1.65 -0.89 -1.68"], "top_of_the_path": ["Cd 0.00 0.35 -0.36", "Mo 3.36 -0.05 -0.18", "Se 4.90 -0.98 1.58", "Se -3.29 1.77 1.61", "Se -3.20 1.98 -1.67", "Se 1.71 -0.93 -1.79", "Mo -1.61 2.90 0.09", "Se 0.00 1.78 1.72", "Se -1.67 4.75 1.73", "Se -1.59 4.73 -1.62", "Mo 1.61 2.90 0.09", "Se 3.29 1.77 1.61", "Se 3.20 1.98 -1.67", "Se 1.67 4.75 1.73", "Se 1.59 4.73 -1.62", "Mo -1.72 -2.87 -0.26", "Se 0.00 -3.56 1.46", "Se 0.00 -3.84 -1.84", "Mo 1.72 -2.87 -0.26", "Se 3.25 -3.72 1.54", "Se -3.25 -3.72 1.54", "Se -4.90 -0.98 1.58", "Se -5.03 -0.94 -1.78", "Mo -3.36 -0.05 -0.18", "Se -1.71 -0.93 -1.79"]}, "run_times": ["relaxation with r²SCAN+rVV10 in our DFT code (3 atoms): 7 s on 8 vCPUs (AMD EPYC).", "starting structures, relaxed by the learned potential PET-MAD-S 1.6 (77 atoms): 65 s on 4 vCPUs (AMD EPYC).", "r²SCAN+rVV10 relaxations in our DFT code, with searches for lower electronic states, 31 runs (77 to 78 atoms): 201 to 1,788 s each on 16 vCPUs (AMD EPYC, AMD EPYC 9755, Intel Xeon).", "a search for resting places and paths, by the learned potential PET-MAD-S 1.6 (78 atoms): 372 s on 8 vCPUs (Intel Xeon).", "r²SCAN+rVV10 climbing elastic band in our DFT code, with a search for lower electronic states at its top (78 atoms): 2,730 s on 16 vCPUs (AMD EPYC 9755).", "single points in our DFT code, with searches for lower electronic states, by r²SCAN+rVV10, rev-vdW-DF2, RPBE, 5 runs (1 to 78 atoms): 18 to 4,071 s each on 16 vCPUs (AMD EPYC, AMD EPYC 9755, Intel Xeon 6975P-C).", "HSE06+rVV10 single point in our DFT code, started from r²SCAN+rVV10's, with searches for lower electronic states, 3 runs (78 atoms): 75 to 112 s each on one H100.", "single points in our DFT code, with searches for lower electronic states, by r²SCAN+rVV10 (77 atoms): 627 s on 16 vCPUs (AMD EPYC 9755).", "HSE06+rVV10 single point in our DFT code, started from r²SCAN+rVV10's, with searches for lower electronic states, 2 runs (1 to 77 atoms): 13 to 182 s each on one H200.", "r²SCAN+rVV10 relaxation of the solid metal in our DFT code (2 atoms): 8 s on 8 vCPUs (AMD EPYC)."]}